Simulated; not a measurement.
{"fragment": "Al(N(CH3)3)", "formula": "AlC3H9N", "face": "Ni(111)", "about": "Part of a network of reactions for the thermal atomic layer deposition of Ni on itself. The slab was cut from the crystal at rev-vdW-DF2's lattice (a = 3.497 Å), and is 6.1 Å thick, with its lowest 50% of atoms held. It's a magnet in rev-vdW-DF2, with up to 0.7 μB on an atom, and the learned potentials that proposed its structures take no spin. In rev-vdW-DF2's tests of this slab with Cl, CO and an adatom, a finer k-mesh than the energies' moved an energy of adsorption by up to 0.01 eV (0.8%), a wider cell (where the site was the same) by 0.007 eV (0.4%), and more held layers by 0.01 eV (0.6%), where the percentages are of those energies' mean size. r²SCAN+rVV10 makes the clean slab a stronger magnet than rev-vdW-DF2 does (0.81 μB an atom against 0.65), and can stand apart on it: counted from CH₄ and H₂, it puts a C atom 0.48 eV higher, against at most 0.13 on the pure metals without spin.", "method": "Plane-wave PAW DFT. rev-vdW-DF2 made the structures and vibrations, from starts that learned potentials proposed, and r²SCAN+rVV10, optB88-vdW and RPBE are single points on those structures. optB88-vdW is close kin to rev-vdW-DF2, so their agreement shows little, and RPBE has no dispersion, so it binds large fragments too weakly. A star marks what is adsorbed. Each fragment is alone in its cell on a clean face, where a film that grows is crowded and rough. Energies are electronic, with no zero-point energy unless they say so. The slab is Ni64, with its lowest 32 atoms held, in a cell of 0.85 nm² by 25 Å, with a dipole correction. Its k-mesh is 2×2 shifted for structures and 3×3 shifted for energies, which are extrapolated from a Gaussian smearing of 0.2 eV. Each energy had a search for lower electronic states. rev-vdW-DF2's also tested for a magnet, and the other methods have spin only where it found one. Free molecules and solids were relaxed in rev-vdW-DF2 too, in cells and meshes of their own, and each method has one cutoff for them and the slab. Atoms count as bonded within 1.22 times the sum of their covalent radii plus 0.1 Å, and hollows of different stacking aren't told apart. Wavenumbers are with the slab held still, so by the reduced mass the stretch of a bond to one of its atoms is too low, by up to about half where that atom is much the lighter.", "search": "The learned potential PET-MAD relaxed 112 starts, which were made by docking it at random sites. It then tried 96 changes to the lowest. Another learned potential relaxed 144 more starts. DFT relaxed 5 of the proposed structures.", "known_errors": ["Against 9 binding energies of H, O and small molecules on Ru, Rh and Ir, derived from measurements, the mean absolute error was 0.33 eV (29% of the mean size) in rev-vdW-DF2, 0.49 (43%) in r²SCAN+rVV10, 0.33 (29%) in optB88-vdW and 0.29 (25%) in RPBE. In rev-vdW-DF2, all of them were too strong. RPBE's error is mostly that of NH₃ and two alkanes, which it binds too weakly or not at all. In rev-vdW-DF2, 7 differences between them of over 0.2 eV (0.61 on average) were 25% off, and 100% had the right sign. So rev-vdW-DF2 missed our pass mark (0.2 eV and 25%, with differences under 50% off and 85% right in sign). Trends between faces are barely tested. No measured case had a halogen, a precursor or a large ligand, or was on Mo or a compound.", "In all 26 whole reactions that were checked against tabulated enthalpies (of metal halides, carbonyls and RuO₄), all four methods put the way from the gaseous precursor to the film too far uphill, by a mean 1.6 to 1.9 eV a molecule (47% to 57% of the mean size). Their spread doesn't show this error, and how it's shared among the steps is unknown.", "A random 75 early fragments were searched again, about three times as hard and from another seed. In rev-vdW-DF2 that found a state over 0.1 eV lower (3% of a mean formation energy) in 6 of them, by at most 0.8 eV. The larger ones among them had had about 50 to 65 starts on PET-MAD, where later ones have 112."], "formation_energy_eV": {"reaction": "Al(solid) + 3 CH4(g) + NH3(g) → Al(N(CH3)3)* + 3 H2(g)", "rev-vdW-DF2": 0.55, "r²SCAN+rVV10": 0.98, "optB88-vdW": 0.41, "RPBE": 2.06, "range": "1.65 eV, 165% of their mean size (0.57 eV without RPBE)", "signs": "agree"}, "in_rev-vdW-DF2": {"bonded": "Al to 3 Ni", "bonds_to_the_slab_Å": {"Al1–Ni(s)": [2.26, 2.26, 2.27]}, "own_bonds_Å": {"Al1–N6": 2.03, "C2–N6": 1.49, "N6–C7": 1.49, "N6–C11": 1.48}, "bader_charge_e": 1.59, "bader_charges_e": {"Al1": 1.64, "C2": 0.27, "N6": -1.17, "C7": 0.27, "C11": 0.28}, "work_function_eV": {"clean": 5.33, "with_it": 2.64}, "d_band_centre_of_the_bonded_atoms_when_clean_eV": -1.46, "moment_of_the_cell_μB": {"clean": 41.45, "with_it": 40.13}, "largest_move_of_a_slab_atom_Å": 0.09, "wavenumbers_cm-1": "36 49 51 129 134 143 230 232 233 276 276 402 405 408 531 788 975 984 1037 1080 1082 1220 1227 1228 1393 1394 1423 1428 1431 1434 1450 1455 1460 2921 2923 2929 3007 3008 3010 3031 3032 3036", "structure_Å": "Al1 0.00 0.00 1.68; C2 0.53 -1.57 4.01; H3 -0.41 -2.08 3.78; H4 1.33 -2.01 3.39; H5 0.77 -1.67 5.08; N6 0.40 -0.13 3.66; C7 1.69 0.58 3.90; H8 1.59 1.63 3.60; H9 1.95 0.52 4.97; H10 2.48 0.12 3.29; C11 -0.70 0.51 4.43; H12 -0.49 0.45 5.51; H13 -1.64 -0.01 4.20; H14 -0.80 1.56 4.12; Ni(s) -1.33 -0.74 0.00; Ni(s) 1.27 -0.75 -0.04; Ni(s) -0.04 1.51 -0.01"}, "run_times": ["a search for a fragment's poses with the learned potential PET-MAD (78 atoms): 430 s on 16 vCPUs (AMD EPYC).", "relaxations with a learned potential, and not DFT (78 atoms): 29 s on one shared H100.", "rev-vdW-DF2 relaxation of a slab, 6 runs (64 to 78 atoms): 78 to 617 s each on 16 vCPUs (AMD EPYC).", "rev-vdW-DF2 single point on a slab, with a search for lower electronic states, 3 runs (64 to 78 atoms): 123 to 544 s each on 16 vCPUs (AMD EPYC, Intel Xeon).", "r²SCAN+rVV10 single point on a slab, with a search for lower electronic states, 2 runs (64 to 78 atoms): 502 to 859 s each on 16 vCPUs (AMD EPYC).", "optB88-vdW single point on a slab, with a search for lower electronic states, 2 runs (64 to 78 atoms): 241 to 463 s each on 16 vCPUs (AMD EPYC, Intel Xeon).", "RPBE single point on a slab, with a search for lower electronic states, 2 runs (64 to 78 atoms): 187 to 322 s each on 16 vCPUs (Intel Xeon).", "rev-vdW-DF2 force constants of an adsorbate by finite differences in the DFT code, 3 runs (78 atoms): 761 to 1,979 s each on 16 vCPUs (AMD EPYC, Intel Xeon)."]}